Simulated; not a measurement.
{"material": "Cr₃Si on InGaP₂(001)", "family": "semiconductors under one contact", "design": {"semiconductor": "InGaP2", "face": "(001)", "contact": "Cr3Si"}, "name": "Cr₃Si on InGaP₂(001)", "semiconductor": "InGaP2", "semiconductor_face": "(001)", "contact": "Cr3Si", "contact_structure": "A15", "contact_space_group": "Pm-3n", "spin": "none, so any magnetic order is left out", "terminating_element": null, "segregated_element": null, "method": "Periodic cells of alternating semiconductor and contact, each with two interfaces and its own orientation of the contact, which takes the strain. The learned potential PET-MAD chose each cell's endings and arrangement. Our DFT code then relaxed all but the semiconductor's middle in r²SCAN (PAW, 480 eV). A barrier joins r²SCAN's Fermi level to the bulk's HSE06 band edges through the electrostatic potential in that middle, with spin–orbit coupling in the valence edge. It and the interface energy are means of the cell's two interfaces. The interface energy is against the bulk semiconductor and the strained contact, whose strain energy is the learned potential's, at the chemical potentials given, which are in the middle of any range that is left free, and against the pure element for any added atoms. That with no reservoir has each cell at the potentials that favour it least, of those that the two crystals allow with the difference between the two mixed elements held as given. A relaxation has settled once its forces are under 0.12 eV/Å and the next step promises under 0.03 eV, or once they are under 0.35 eV/Å and two steps have gained under 0.03 eV.", "check_against_measurements": {"summary": "The calculated electron barriers were compared with 84 published values, for cleanly laid metals and a few silicides on 16 semiconductors, and their difference between two semiconductors under one contact was 0.42 eV off (root mean square), or 0.38 eV without two partly finished cases. Diamond, SiC, GaN and ZnO were then set aside, as their barriers had been 0.6 to 1.2 eV off in separate checks of changing the contact, and on the other eleven it was 0.30 eV off, against 0.58 eV for predicting none, with barriers that were 0.16 eV too low on average, and nearly 0.4 eV on ZnS, ZnTe and CdTe. The difference between two contacts on one III–V crystal was worse than predicting none, and so was that between two nitrides or other such compounds on Si or Ge. On Ge, counting a later comparison, six of the seven contacts that were calculated under 0.35 eV measure 0.49 to 0.60. The ordered alloys, InAs, GaSb, AlSb, AlP, BP, BAs, BeTe, CdSe, the polar faces of CdS, compound contacts on any of these but Si and Ge, hole barriers, interface energies and the effect of changing the face are unchecked.", "properties": {"electron barrier": {"bar": "missed, with an error in a change of 0.42 eV, against a bar of 0.40 and 1.50 for predicting no change, once two partly finished cases are counted", "least_change_taken_as_resolved": "0.45 eV"}}, "failed": {"a barrier's change between two contacts on one III–V crystal": "an error in a change of 0.22 eV, against a bar of 0.40 and 0.17 for predicting no change", "a barrier's change between two nitrides or other such compounds on Si or Ge": "an error in a change of 0.36 eV, against a bar of 0.40 and 0.26 for predicting no change"}}, "notes": ["with one cell, the barrier is that of the arrangement found, and another search could give a different one", "every interface is clean and at 0 K; the search lets the outer 3 to 4 Å of each crystal mix, which for a reactive metal can take up most or all of the contact, as that may be only 11 Å thick", "the search is short and can miss the lowest arrangement, and the barriers have no image lowering or band bending", "the k-mesh is shifted to leave out the zone's centre, so states at a band's very edge aren't sampled; a negative barrier means that the Fermi level lies in the band, and its size is rough", "VASP supplied the band edges' small steps from the k-mesh to the true extrema, and the spin–orbit shift", "the two mixed elements' chemical potentials differ as the energies of formation of InP and GaP do, or as nearly as the contact allows", "InGaP₂ is an ordered crystal, which stands for the alloy with equal parts"], "caution": "Some of these results are doubtful; see the notes after them.", "electron_barrier_eV": 0.94, "hole_barrier_eV": 0.79, "hse06_band_gap_eV": 1.73, "interface_energy_J_per_m2": 1.63, "interface_energy_with_no_reservoir_J_per_m2": 2.0, "values_are": "means over the cells", "cells_without_a_result": 0, "barrier_standard_error_eV": 0.14, "barrier_standard_error_is": "from the 0.14 eV by which such a contact's cells usually scatter", "chemical_potentials_against_the_elements_eV": {"In": -0.35, "Ga": -0.64, "P": -0.35, "Cr": -0.23, "Si": -0.7}, "cells": [{"contact_face": "(100)", "contact_strains_percent": [-0.1, -0.1], "area_angstrom2": 80.1, "formula": "Cr65Ga20In20P47Si20", "electron_barrier_eV": 0.94, "hole_barrier_eV": 0.79, "interface_energy_J_per_m2": 1.63, "k_mesh": [4, 4, 1], "largest_force_eV_per_angstrom": 0.086, "relaxation_settled": true, "thickest_mixed_layer_angstrom": 0.5, "contact_atoms": 85, "contact_atoms_over_3.6_angstrom_from_the_semiconductors": 53, "structure_from_the_learned_potential": {"lattice_angstrom": [[4.002, 8.004, 0.0], [-8.004, 4.002, 0.0], [-2.748, -1.592, 36.603]], "species": ["Cr", "Cr", "Cr", "Cr", "Cr", "Cr", "Cr", "Si", "Cr", "Si", "Cr", "Cr", "Cr", "Cr", "Si", "Si", "Cr", "Cr", "Cr", "Cr", "P", "P", "P", "P", "P", "P", "In", "In", "In", "In", "In", "P", "P", "P", "P", "P", "Ga", "Ga", "Ga", "Ga", "Ga", "P", "P", "P", "P", "P", "In", "In", "In", "In", "In", "P", "P", "P", "P", "P", "Ga", "Ga", "Ga", "Ga", "Ga", "P", "P", "P", "P", "P", "In", "In", "In", "In", "In", "P", "P", "P", "P", "P", "Ga", "Ga", "Ga", "Ga", "Ga", "P", "P", "P", "P", "P", "In", "In", "In", "In", "In", "P", "P", "P", "P", "P", "Ga", "Ga", "Ga", "Ga", "Ga", "Cr", "P", "P", "P", "P", "P", "P", "Cr", "Cr", "Cr", "Cr", "Si", "Si", "Cr", "Cr", "Cr", "Cr", "Cr", "Cr", "Cr", "Si", "Si", "Cr", "Cr", "Cr", "Cr", "Cr", "Si", "Si", "Si", "Si", "Cr", "Cr", "Cr", "Cr", "Cr", "Cr", "Cr", "Cr", "Cr", "Cr", "Cr", "Cr", "Si", "Si", "Si", "Si", "Cr", "Cr", "Cr", "Cr", "Cr", "Cr", "Cr", "Cr", "Cr", "Cr", "Cr", "Cr", "Si", "Si", "Si", "Si", "Cr", "Cr", "Cr", "Cr", "Cr", "Cr", "Cr", "Cr"], "cartesian_positions_angstrom": [[1.157, 6.663, -14.875], [-4.893, 4.702, -14.861], [-0.861, 2.678, -14.841], [-2.879, 8.698, -14.828], [-4.942, 7.25, -13.914], [1.197, 4.17, -13.884], [3.218, 8.172, -13.876], [-0.911, 7.559, -13.887], [-2.913, 11.24, -13.838], [-2.933, 3.595, -13.837], [1.087, 9.16, -13.792], [-2.87, 6.117, -13.79], [-0.834, 10.124, -13.765], [-0.962, 5.144, -13.749], [-6.864, 5.713, -13.713], [-4.866, 9.715, -13.719], [-2.754, 8.722, -12.638], [1.126, 6.73, -12.566], [-0.929, 2.805, -12.543], [-4.799, 4.808, -12.517], [-0.34, 8.514, -11.959], [-4.028, 6.974, -11.884], [2.401, 8.622, -11.851], [0.38, 4.631, -11.838], [-1.958, 10.945, -11.813], [-2.475, 4.643, -11.792], [-5.915, 5.608, -10.126], [1.944, 6.186, -10.03], [-1.944, 2.369, -9.899], [-2.07, 6.334, -9.746], [-2.044, 9.352, -9.74], [0.11, 2.02, -8.421], [-3.979, 2.024, -8.364], [-4.093, 9.981, -8.362], [0.03, 6.047, -8.308], [-4.109, 5.98, -8.267], [-4.009, 4.002, -6.996], [-4.077, 7.99, -7.001], [0.008, 0.017, -7.076], [0.044, 4.012, -7.052], [0.055, 8.028, -7.002], [-6.019, 3.99, -5.72], [1.978, 4.005, -5.68], [2.039, 8.012, -5.714], [-1.976, 3.989, -5.735], [-2.007, 8.019, -5.743], [-2.001, 10.005, -4.164], [-6.003, 6.003, -4.164], [2.001, 6.003, -4.164], [-2.001, 2.001, -4.164], [-2.001, 6.003, -4.164], [0.0, 10.005, -2.616], [-4.002, 6.003, -2.616], [-4.002, 10.005, -2.616], [0.0, 2.001, -2.616], [0.0, 6.003, -2.616], [-4.002, 4.002, -1.308], [-4.002, 8.004, -1.308], [0.0, 0.0, -1.308], [0.0, 4.002, -1.308], [0.0, 8.004, -1.308], [-6.003, 4.002, 0.0], [2.001, 4.002, 0.0], [2.001, 8.004, 0.0], [-2.001, 4.002, 0.0], [-2.001, 8.004, 0.0], [-2.001, 10.005, 1.549], [-6.003, 6.003, 1.549], [2.001, 6.003, 1.549], [-2.001, 2.001, 1.549], [-2.001, 6.003, 1.549], [0.0, 10.005, 3.098], [-4.002, 6.003, 3.098], [-4.002, 10.005, 3.098], [0.0, 2.001, 3.098], [0.0, 6.003, 3.098], [-4.002, 4.002, 4.406], [-4.002, 8.004, 4.406], [0.0, 0.0, 4.406], [0.0, 4.002, 4.406], [0.0, 8.004, 4.406], [-6.018, 4.027, 5.732], [1.972, 3.861, 5.756], [2.022, 8.104, 5.667], [-1.984, 4.058, 5.731], [-2.003, 7.95, 5.687], [1.964, 6.024, 7.025], [-1.928, 9.967, 7.168], [-1.92, 2.084, 7.293], [-1.979, 6.038, 7.36], [-6.141, 5.866, 7.511], [-4.036, 9.775, 8.53], [0.028, 9.918, 8.732], [0.153, 6.225, 8.768], [-3.984, 5.867, 8.95], [-0.213, 2.079, 9.208], [0.793, 4.194, 9.744], [-4.734, 7.921, 9.839], [-3.916, 3.807, 10.095], [0.831, 8.16, 10.175], [3.544, 7.208, 10.248], [-1.001, 1.176, 11.467], [-2.241, 3.136, 11.729], [-6.772, 5.412, 11.888], [-0.841, 7.308, 11.893], [-4.194, 9.054, 11.916], [-5.21, 3.016, 11.946], [0.772, 4.978, 12.054], [-3.484, 11.162, 12.623], [0.363, 9.207, 12.634], [-1.499, 5.176, 12.728], [-5.641, 7.226, 12.74], [2.384, 8.064, 13.673], [-3.623, 6.084, 13.79], [-3.634, 3.6, 13.805], [2.352, 5.602, 13.814], [-5.59, 4.573, 13.826], [0.422, 6.573, 13.853], [-1.611, 2.528, 13.915], [0.312, 1.567, 13.959], [-1.678, 7.606, 13.968], [-1.64, 10.04, 13.985], [0.33, 3.988, 13.993], [-3.556, 8.547, 13.987], [0.411, 9.082, 14.892], [-5.602, 7.083, 14.911], [-1.634, 5.101, 14.914], [-3.637, 11.108, 14.927], [-6.601, 5.081, 16.088], [-2.635, 3.094, 16.073], [-4.638, 9.095, 16.091], [-0.606, 7.082, 16.092], [-5.118, 3.085, 16.105], [-1.133, 1.064, 16.067], [-3.13, 7.069, 16.115], [0.882, 5.085, 16.097], [-4.112, 5.097, 16.076], [-0.13, 3.066, 16.153], [-2.12, 9.081, 16.169], [1.888, 7.097, 16.064], [-3.62, 11.088, 17.212], [0.384, 9.088, 17.219], [-5.619, 7.085, 17.246], [-1.62, 5.083, 17.232], [-1.615, 10.098, 18.347], [2.384, 8.088, 18.315], [-3.617, 6.084, 18.332], [0.386, 4.097, 18.333], [0.381, 1.582, 18.331], [-3.617, 3.582, 18.332], [2.389, 5.591, 18.338], [-1.614, 7.586, 18.342], [-5.623, 4.585, 18.333], [-1.625, 2.585, 18.331], [-3.623, 8.59, 18.345], [0.384, 6.592, 18.333], [-3.625, 11.089, 19.465], [0.385, 9.086, 19.456], [-5.618, 7.09, 19.436], [-1.618, 5.083, 19.452], [-6.611, 5.091, 20.575], [-2.632, 3.087, 20.588], [-4.616, 9.086, 20.602], [-0.62, 7.089, 20.584], [-5.131, 3.07, 20.577], [-1.131, 1.066, 20.554], [-3.126, 7.074, 20.574], [0.88, 5.072, 20.565], [-4.13, 5.065, 20.539], [-0.106, 3.114, 20.553], [-2.125, 9.072, 20.559], [1.898, 7.117, 20.564]]}, "structure_relaxed_in_r2scan": {"lattice_angstrom": [[4.002, 8.004, 0.0], [-8.004, 4.002, 0.0], [-2.741, -1.57, 36.584]], "species": ["Cr", "Cr", "Cr", "Cr", "Cr", "Cr", "Cr", "Si", "Cr", "Si", "Cr", "Cr", "Cr", "Cr", "Si", "Si", "Cr", "Cr", "Cr", "Cr", "P", "P", "P", "P", "P", "P", "In", "In", "In", "In", "In", "P", "P", "P", "P", "P", "Ga", "Ga", "Ga", "Ga", "Ga", "P", "P", "P", "P", "P", "In", "In", "In", "In", "In", "P", "P", "P", "P", "P", "Ga", "Ga", "Ga", "Ga", "Ga", "P", "P", "P", "P", "P", "In", "In", "In", "In", "In", "P", "P", "P", "P", "P", "Ga", "Ga", "Ga", "Ga", "Ga", "P", "P", "P", "P", "P", "In", "In", "In", "In", "In", "P", "P", "P", "P", "P", "Ga", "Ga", "Ga", "Ga", "Ga", "Cr", "P", "P", "P", "P", "P", "P", "Cr", "Cr", "Cr", "Cr", "Si", "Si", "Cr", "Cr", "Cr", "Cr", "Cr", "Cr", "Cr", "Si", "Si", "Cr", "Cr", "Cr", "Cr", "Cr", "Si", "Si", "Si", "Si", "Cr", "Cr", "Cr", "Cr", "Cr", "Cr", "Cr", "Cr", "Cr", "Cr", "Cr", "Cr", "Si", "Si", "Si", "Si", "Cr", "Cr", "Cr", "Cr", "Cr", "Cr", "Cr", "Cr", "Cr", "Cr", "Cr", "Cr", "Si", "Si", "Si", "Si", "Cr", "Cr", "Cr", "Cr", "Cr", "Cr", "Cr", "Cr"], "cartesian_positions_angstrom": [[1.125, 6.632, -14.841], [-4.911, 4.665, -14.828], [-0.872, 2.648, -14.825], [-2.888, 8.653, -14.809], [-4.969, 7.226, -13.899], [1.187, 4.129, -13.876], [3.211, 8.143, -13.857], [-0.91, 7.559, -13.77], [-2.942, 11.217, -13.828], [-2.941, 3.589, -13.783], [1.09, 9.156, -13.775], [-2.87, 6.115, -13.753], [-0.843, 10.113, -13.737], [-0.966, 5.13, -13.704], [-6.877, 5.679, -13.691], [-4.88, 9.684, -13.688], [-2.783, 8.669, -12.616], [1.082, 6.694, -12.557], [-0.972, 2.756, -12.526], [-4.795, 4.731, -12.508], [-0.276, 8.594, -11.845], [-4.125, 6.94, -11.852], [2.403, 8.558, -11.817], [0.425, 4.561, -11.8], [-2.009, 10.916, -11.789], [-2.456, 4.671, -11.708], [-5.911, 5.597, -10.106], [1.975, 6.136, -10.043], [-1.997, 2.358, -9.908], [-2.03, 6.41, -9.718], [-2.031, 9.331, -9.684], [0.088, 2.029, -8.459], [-3.975, 2.04, -8.339], [-4.092, 10.004, -8.366], [0.065, 6.038, -8.317], [-4.088, 5.977, -8.286], [-4.003, 4.014, -6.984], [-4.079, 7.999, -7.018], [-0.002, 0.035, -7.084], [0.046, 4.004, -7.061], [0.064, 8.023, -7.002], [-6.025, 3.998, -5.722], [1.978, 4.003, -5.684], [2.045, 8.014, -5.706], [-1.969, 3.994, -5.732], [-2.008, 8.019, -5.751], [-2.001, 10.005, -4.164], [-6.003, 6.003, -4.164], [2.001, 6.003, -4.164], [-2.001, 2.001, -4.164], [-2.001, 6.003, -4.164], [0.0, 10.005, -2.616], [-4.002, 6.003, -2.616], [-4.002, 10.005, -2.616], [0.0, 2.001, -2.616], [0.0, 6.003, -2.616], [-4.002, 4.002, -1.308], [-4.002, 8.004, -1.308], [0.0, 0.0, -1.308], [0.0, 4.002, -1.308], [0.0, 8.004, -1.308], [-6.003, 4.002, 0.0], [2.001, 4.002, 0.0], [2.001, 8.004, 0.0], [-2.001, 4.002, 0.0], [-2.001, 8.004, 0.0], [-2.001, 10.005, 1.549], [-6.003, 6.003, 1.549], [2.001, 6.003, 1.549], [-2.001, 2.001, 1.549], [-2.001, 6.003, 1.549], [0.0, 10.005, 3.098], [-4.002, 6.003, 3.098], [-4.002, 10.005, 3.098], [0.0, 2.001, 3.098], [0.0, 6.003, 3.098], [-4.002, 4.002, 4.406], [-4.002, 8.004, 4.406], [0.0, 0.0, 4.406], [0.0, 4.002, 4.406], [0.0, 8.004, 4.406], [-6.011, 4.022, 5.727], [1.974, 3.875, 5.758], [2.023, 8.118, 5.663], [-1.985, 4.061, 5.729], [-2.0, 7.971, 5.691], [1.982, 6.043, 7.03], [-1.897, 9.979, 7.183], [-1.907, 2.091, 7.297], [-1.963, 6.046, 7.339], [-6.128, 5.868, 7.49], [-4.01, 9.819, 8.542], [0.055, 9.929, 8.754], [0.151, 6.245, 8.755], [-3.965, 5.887, 8.927], [-0.17, 2.093, 9.187], [0.828, 4.209, 9.715], [-4.708, 7.944, 9.817], [-3.876, 3.848, 10.089], [0.807, 8.135, 10.184], [3.551, 7.245, 10.268], [-1.059, 1.175, 11.515], [-2.12, 3.158, 11.704], [-6.83, 5.473, 11.874], [-0.866, 7.287, 11.903], [-4.16, 9.032, 11.906], [-5.174, 3.057, 11.934], [0.806, 5.05, 12.011], [-3.493, 11.13, 12.641], [0.36, 9.197, 12.654], [-1.524, 5.156, 12.735], [-5.654, 7.207, 12.784], [2.369, 8.046, 13.668], [-3.629, 6.077, 13.758], [-3.64, 3.582, 13.8], [2.364, 5.59, 13.822], [-5.61, 4.573, 13.811], [0.41, 6.577, 13.874], [-1.631, 2.539, 13.909], [0.306, 1.562, 13.956], [-1.685, 7.624, 13.966], [-1.646, 10.048, 13.988], [0.322, 4.0, 13.935], [-3.558, 8.545, 13.985], [0.4, 9.056, 14.911], [-5.618, 7.07, 14.941], [-1.644, 5.096, 14.937], [-3.667, 11.096, 14.931], [-6.628, 5.065, 16.094], [-2.643, 3.076, 16.072], [-4.644, 9.082, 16.097], [-0.628, 7.075, 16.103], [-5.126, 3.085, 16.12], [-1.149, 1.056, 16.076], [-3.142, 7.059, 16.126], [0.869, 5.076, 16.101], [-4.134, 5.075, 16.068], [-0.142, 3.053, 16.133], [-2.138, 9.066, 16.177], [1.87, 7.075, 16.066], [-3.623, 11.072, 17.219], [0.362, 9.083, 17.222], [-5.634, 7.075, 17.245], [-1.633, 5.07, 17.229], [-1.626, 10.083, 18.365], [2.373, 8.074, 18.311], [-3.633, 6.068, 18.343], [0.371, 4.082, 18.331], [0.369, 1.57, 18.338], [-3.63, 3.574, 18.339], [2.38, 5.576, 18.346], [-1.629, 7.573, 18.354], [-5.632, 4.574, 18.342], [-1.638, 2.574, 18.337], [-3.635, 8.576, 18.356], [0.373, 6.582, 18.337], [-3.631, 11.072, 19.472], [0.373, 9.078, 19.467], [-5.627, 7.079, 19.455], [-1.636, 5.074, 19.464], [-6.629, 5.072, 20.585], [-2.639, 3.079, 20.598], [-4.627, 9.074, 20.616], [-0.626, 7.073, 20.594], [-5.137, 3.066, 20.591], [-1.14, 1.054, 20.545], [-3.135, 7.059, 20.591], [0.869, 5.06, 20.557], [-4.14, 5.061, 20.578], [-0.118, 3.102, 20.545], [-2.14, 9.057, 20.575], [1.889, 7.103, 20.559]]}}], "notes_on_the_results": {"notes": ["in cell 1 the two interfaces together are rich in the semiconductor's anions, as the search could choose among a face's endings and add atoms; a real contact with fewer to draw on could have another barrier", "the search could add or remove atoms at the chemical potentials given, as if from a reservoir, and the interface energy includes what that gained; had the two crystals been their only source, with pure elements left over or the alloy's proportions shifted, the same cells would give 2.00 J/m², or less if those elements reacted in turn", "along (001) this ordered alloy is a stack of pure planes, and the search tried only three of each face's four endings, so which parent compound's layer meets the contact, and a surplus of up to a plane, may come from that limit or from only a slight preference"]}, "run_times": ["structure search with the learned potential PET-MAD (172 atoms): 900 s on 16 vCPUs (AMD EPYC).", "r²SCAN relaxation in our DFT code (172 atoms): 531 s on 16 vCPUs (AMD EPYC).", "r²SCAN single point in our DFT code (172 atoms): 1,810 s on 16 vCPUs (AMD EPYC)."]}